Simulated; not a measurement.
{"material": "amorphous La₂O₃", "defect": "Ir in place of La", "method": "These results are calculated by density functional theory, in the hybrid HSE06 unless a key names another functional. The film is modelled by 6 periodic cells, with no surface, which were chosen from 9 for a low energy and a wide gap. First the learned potential PET-MAD-S 1.6 quenched them from the melt at about 400 K/ps, with springs to keep hot anions from pairing. r²SCAN then aged each by keeping whichever of over 100 local disturbances lowered it, and r²SCAN+rVV10 relaxed it to zero stress. Plain r²SCAN then relaxed its atoms once more. Each site is a random La atom of a cell. The film only relaxes about the defect, and isn't melted or annealed with it, so an impurity that was there during growth may be bonded otherwise. Our plane-wave PAW DFT code relaxed each charge at fixed volume and spin, first in r²SCAN (500 eV) from distorted starts and from the neighbouring charges' structures, and then in HSE06 (450 eV) from the best of those, at Γ. Spin–orbit coupling and zero-point motion are left out. Charged cells have Kumagai and Oba's correction, and vertical levels that of Gake et al., both in our own code, with the film's dielectric constants from perturbation theory in r²SCAN, at Γ in one to three of its cells.", "known_error": "In our tests, mostly on vacancies, H and main-group guests in oxides and nitrides, a site's thermodynamic level in HSE06 moved by 0.05 eV in VASP at the same structures (root mean square), by 0.2 in a cell four times as large, and by 0.2 with 60% more starts, which moved a mean of six sites by 0.1. Most hardly moved, and a few by 1 eV or more. Those starts moved HSE06's vertical levels by 0.4 eV, and formation energies in both HSE06 and r²SCAN by 0.2, apart from two sites in Si₃N₄. Where we compared them, HSE06's gaps of such cells lay from about 1.5 eV under measured ones (SiO₂ and AlN) to about 1 over (Nb₂O₅), so whether a level near an edge is in a real film's gap isn't settled.", "check_against_measurements": "In HSE06, eleven vertical levels in amorphous oxides were 0.9 eV from measured absorption, photoemission and detrapping energies (root mean square), which misses our bar of 0.6, though an absorption also has the attraction that these leave out. The error in a change was 1.2 eV, against 2.1 for predicting none. HSE06's thermodynamic levels in two silicate glasses failed against redox potentials in melts: under 80% of pairs were in order, and changes were worse than predicting none. A melt compensates each charge and these cells don't, and the errors follow the defect's charge, by about 1 eV for each unit.", "definitions": "A level is the Fermi level at which two relaxed charges are equal in energy, whatever barrier lies between them. A vertical level keeps the atoms of its first charge, and has no attraction between electron and hole. Each method's edges are its own highest filled and lowest empty levels of the same cell with nothing added. They can be tail states, and they and the film's own traps can lie on the miscoordinated atoms that a fast quench leaves. U is the level at which a charge gains an electron less that at which it loses one. It is given only at sites where every carrier is on or beside the defect, and the spin on the Ir changes in both steps with no bond between anions made or broken, so its mean needn't be the difference of the mean levels. A carrier counts as spread if under about half of it lies in a sphere of 15 atoms' volume. So small a cell can't hold a shallow, hydrogen-like state. A state with no unpaired electron is spin-restricted. Each method has its own state of each charge, which is the lowest that it found, except that one with a spread carrier has to be 0.7 eV lower to count, and one with a carrier trapped elsewhere 0.5 eV. Charges that weren't tried can be lower, as the film itself can trap further carriers. A bond is any contact within 0.45 Å of the covalent radii's sum that no third atom bridges at over 80°. Formation energies have the Fermi level at the method's own valence edge, and exchange atoms with fcc Ir and double hcp La. They leave out what the glass itself gained, where undoing the defect shows a gain. If the Ir held all the change, its formal valence would be the charge plus 3. An atom's spin or share is that in its Voronoi cell.", "charges_tried": ["+2", "+1", "0", "−1", "−2"], "site": "3 of 6", "caution": "Some of these results are doubtful; see the notes after them.", "place_angstrom": [-0.1, 2.39, 2.33], "bonds_of_the_La_that_was_there_in_r2scan": "O at 2.28, O at 2.31, O at 2.44, O at 2.53, O at 2.54, O at 2.83 Å", "the_host_cells_atoms_by_number_of_bonds_in_r2scan": {"La": {"5": 4, "6": 26, "7": 11, "8": 1}, "O": {"3": 3, "4": 49, "5": 10, "6": 1}}, "structure_before_relaxing_made_from_the_r2scan_host": {"lattice_angstrom": [[12.016, 0.162, -0.108], [0.164, 12.496, -0.089], [-0.107, -0.09, 12.37]], "positions_angstrom": {"La1": [8.09, 1.04, 2.44], "La2": [10.42, 8.41, 5.29], "La3": [3.98, 11.62, 10.92], "La4": [6.99, 3.82, 8.95], "La5": [6.84, 1.63, 11.67], "La6": [10.46, 0.33, 5.22], "La7": [6.87, 6.96, 11.58], "La8": [8.24, 8.17, 2.29], "La9": [6.95, 2.65, 5.37], "La10": [9.88, 7.03, 9.17], "La11": [1.73, 8.96, 7.64], "La12": [0.61, 5.46, 6.5], "La13": [4.09, 5.59, 7.23], "La14": [5.44, 10.59, 2.0], "La15": [4.31, 4.54, 11.42], "La16": [10.5, 10.83, 1.85], "La17": [5.06, 8.24, 4.88], "La18": [2.74, 5.06, 3.24], "La19": [1.53, 2.1, 5.25], "La20": [10.28, 0.56, 11.14], "La21": [1.36, 2.12, 11.33], "La22": [0.82, 9.83, 11.17], "La23": [10.09, 4.97, 3.71], "La24": [1.81, 8.53, 3.94], "La25": [10.39, 3.1, 8.25], "La26": [7.29, 0.26, 8.06], "La27": [10.23, 10.38, 8.37], "La28": [7.69, 10.49, 11.68], "La29": [0.91, -0.04, 8.38], "La30": [6.61, 9.13, 8.41], "La31": [4.17, 1.62, 1.96], "La32": [3.94, 2.12, 8.11], "La33": [3.46, 7.8, 0.71], "La34": [1.84, 11.6, 1.88], "La35": [6.62, 4.45, 1.97], "La36": [7.77, 6.21, 6.21], "La37": [7.89, 10.69, 4.97], "La38": [4.38, 11.75, 5.57], "La39": [9.56, 4.2, 12.11], "La40": [11.58, 7.22, 1.03], "La41": [1.01, 6.06, 10.17], "O42": [9.82, 9.05, 0.65], "O43": [1.26, 7.61, 11.94], "O44": [11.86, 8.51, 9.18], "O45": [8.92, 2.59, 10.29], "O46": [5.72, 7.41, 7.06], "O47": [6.34, 10.86, 6.94], "O48": [0.58, 9.56, 2.28], "O49": [10.22, 6.06, 5.81], "O50": [6.15, 2.35, 3.12], "O51": [3.91, 8.79, 2.81], "O52": [0.32, 0.38, 3.64], "O53": [2.62, 3.73, 6.58], "O54": [11.26, 2.4, 12.38], "O55": [11.62, 11.53, 9.78], "O56": [3.37, 6.47, 4.98], "O57": [8.02, 0.51, 4.67], "O58": [4.53, 4.22, 9.1], "O59": [2.13, 6.62, 8.14], "O60": [2.72, 0.95, 9.76], "O61": [5.93, 1.59, 9.54], "O62": [8.09, 8.43, 10.17], "O63": [5.25, 2.86, 0.33], "O64": [6.81, 4.64, 11.18], "O65": [5.87, 10.48, 10.16], "O66": [5.72, 10.38, 4.26], "O67": [11.59, 5.16, 8.44], "O68": [8.32, 2.35, 7.31], "O69": [7.88, 10.73, 2.4], "O70": [11.08, 4.86, 1.6], "O71": [0.34, 4.13, 4.52], "O72": [11.8, 1.82, 9.55], "O73": [8.12, 6.11, 1.14], "O74": [1.67, 6.81, 2.33], "O75": [3.26, 9.58, 5.79], "O76": [7.74, 4.77, 4.2], "O77": [6.17, 4.46, 6.73], "O78": [0.59, 7.74, 5.82], "O79": [8.89, 12.37, 12.69], "O80": [10.71, 6.13, 11.22], "O81": [5.46, 1.21, 6.56], "O82": [3.86, 12.18, 3.16], "O83": [8.54, 5.4, 8.36], "O84": [1.99, 4.29, 11.29], "O85": [2.57, 0.61, 6.73], "O86": [9.27, 11.73, 6.82], "O87": [14.35, 10.63, 9.37], "O88": [2.57, 0.74, 0.43], "O89": [5.75, -0.14, 0.42], "O90": [3.02, 10.16, 12.54], "O91": [4.43, 5.47, 1.65], "O92": [7.6, 8.12, 4.58], "O93": [12.02, 11.83, 0.25], "O94": [8.65, 11.66, 9.81], "O95": [4.6, 6.82, 11.29], "O96": [10.21, 10.54, 4.2], "O97": [9.96, 2.22, 3.42], "O98": [6.44, 8.77, 0.72], "O99": [10.35, 7.37, 3.17], "O100": [0.09, 10.6, 7.09], "O101": [2.34, 2.74, 2.95], "O102": [8.15, 2.97, 0.99], "O103": [11.69, 1.76, 6.62], "O104": [8.92, 8.48, 7.31], "Ir105": [-0.1, 2.39, 2.33]}}, "gap_in_hse06_ev": 4.67, "gap_in_r2scan_ev": 3.67, "levels": [{"charges": "+2/+1", "above_valence_edge_in_hse06_ev": 1.74, "below_conduction_edge_in_hse06_ev": 2.92, "above_valence_edge_in_r2scan_ev": 1.18}, {"charges": "+1/0", "above_valence_edge_in_hse06_ev": 2.21, "below_conduction_edge_in_hse06_ev": 2.46, "above_valence_edge_in_r2scan_ev": 1.56}, {"charges": "0/−1", "above_valence_edge_in_hse06_ev": 2.83, "below_conduction_edge_in_hse06_ev": 1.84, "above_valence_edge_in_r2scan_ev": 2.11}, {"charges": "−1/−2", "above_valence_edge_in_hse06_ev": 3.32, "below_conduction_edge_in_hse06_ev": 1.35, "above_valence_edge_in_r2scan_ev": 2.61}], "vertical_levels": [{"from_charge": "+2", "to_charge": "+1", "above_valence_edge_in_hse06_ev": 2.74, "below_conduction_edge_in_hse06_ev": 1.92}, {"from_charge": "+1", "to_charge": "+2", "above_valence_edge_in_hse06_ev": 0.71, "below_conduction_edge_in_hse06_ev": 3.96}, {"from_charge": "+1", "to_charge": "0", "above_valence_edge_in_hse06_ev": 3.27, "below_conduction_edge_in_hse06_ev": 1.4}, {"from_charge": "0", "to_charge": "+1", "above_valence_edge_in_hse06_ev": 1.16, "below_conduction_edge_in_hse06_ev": 3.5}, {"from_charge": "−1", "to_charge": "0", "above_valence_edge_in_hse06_ev": 1.6, "below_conduction_edge_in_hse06_ev": 3.07}, {"from_charge": "−1", "to_charge": "−2", "above_valence_edge_in_hse06_ev": 4.18, "below_conduction_edge_in_hse06_ev": 0.49}, {"from_charge": "−2", "to_charge": "−1", "above_valence_edge_in_hse06_ev": 0.77, "below_conduction_edge_in_hse06_ev": 3.9}], "u_by_charge_in_hse06_ev": {"+1": 0.47, "0": 0.62, "−1": 0.49}, "states_in_hse06": [{"charge": "+2", "unpaired_electrons": 2, "carriers": "on or beside the defect", "lowest_of_the_charges_tried_at_fermi_levels": "below 1.74 eV", "correction_included_in_hse06_ev": -0.01, "bonds_of_the_added_Ir": "O at 1.91, O at 1.91, O at 1.94, O at 1.96, O at 1.99, O at 2.19 Å", "atoms_with_most_spin": [{"atom": "Ir105", "spin": 1.17}, {"atom": "O71", "spin": 0.29, "from_the_added_atom_angstrom": 1.9, "bonds": "Ir at 1.91, La at 2.68, La at 2.83, La at 2.85, La at 2.98 Å"}, {"atom": "O54", "spin": 0.2, "from_the_added_atom_angstrom": 1.9, "bonds": "Ir at 1.94, La at 2.43, La at 2.50, La at 2.83, La at 3.07 Å"}, {"atom": "O70", "spin": 0.15, "from_the_added_atom_angstrom": 1.9, "bonds": "Ir at 1.91, La at 2.42, La at 2.87, La at 2.87 Å"}], "other_minima": [{"uncorrected_energy_over_this_in_hse06_ev": 0.18, "unpaired_electrons": 2}, {"uncorrected_energy_over_this_in_hse06_ev": 0.28, "unpaired_electrons": 2}], "unpaired_electrons_tried_in_either_method": [0, 2, 4], "starts": {"HSE06": 3, "r²SCAN": 18}, "largest_force_ev_per_angstrom": 0.021, "relaxed_positions_of_atoms_that_moved_over_0.15_angstrom": {"La1": [9.37, 1.93, 2.58], "La2": [10.33, 8.61, 5.07], "La3": [4.12, 11.44, 10.57], "La5": [6.84, 1.36, 12.02], "La6": [10.22, 0.16, 5.81], "La7": [6.1, 7.19, 10.53], "La8": [7.99, 8.02, 1.81], "La9": [6.79, 2.58, 5.41], "La10": [10.06, 6.96, 9.35], "La11": [1.66, 9.05, 7.53], "La12": [0.53, 5.64, 6.41], "La13": [4.21, 5.61, 6.93], "La14": [5.06, 10.66, 1.62], "La15": [4.43, 4.32, 11.51], "La16": [10.48, 10.59, 1.83], "La17": [5.45, 8.24, 4.55], "La18": [2.93, 5.04, 3.24], "La19": [1.4, 2.09, 5.36], "La20": [10.37, 0.46, 11.42], "La21": [1.55, 2.11, 11.75], "La22": [0.97, 9.8, 11.19], "La23": [9.73, 5.45, 3.46], "La24": [1.93, 8.74, 3.92], "La25": [10.45, 3.16, 8.58], "La26": [7.23, 0.33, 8.43], "La27": [10.24, 10.34, 8.53], "La28": [7.65, 10.25, 11.33], "La29": [0.87, 0.1, 8.63], "La30": [6.99, 9.37, 7.67], "La31": [4.13, 1.56, 2.53], "La32": [3.92, 2.13, 8.41], "La34": [1.23, 12.41, 2.22], "La35": [6.44, 4.38, 2.17], "La36": [7.99, 6.15, 6.38], "La37": [7.47, 11.37, 4.35], "La38": [4.07, 11.84, 5.61], "La39": [9.01, 4.42, 12.08], "La40": [11.95, 6.65, 0.96], "La41": [1.53, 6.02, 10.01], "O42": [9.28, 9.34, 0.39], "O45": [8.82, 2.59, 10.58], "O46": [5.98, 7.4, 7.01], "O47": [6.01, 10.22, 5.74], "O48": [0.6, 10.26, 2.94], "O49": [10.28, 6.16, 5.59], "O50": [5.08, 3.34, 3.77], "O51": [4.0, 8.95, 2.74], "O52": [-0.43, 1.54, 3.73], "O53": [2.4, 4.09, 6.14], "O54": [11.88, 1.87, 13.35], "O56": [3.78, 6.57, 4.79], "O57": [8.39, 0.99, 4.51], "O58": [4.67, 4.3, 8.94], "O59": [2.24, 6.74, 7.89], "O60": [2.74, 0.91, 10.02], "O61": [5.85, 1.73, 9.86], "O62": [8.02, 8.43, 9.8], "O63": [5.22, 2.69, 0.67], "O64": [6.76, 5.08, 11.08], "O65": [6.03, 10.73, 9.33], "O66": [5.48, 12.28, 3.42], "O67": [11.77, 5.28, 8.42], "O68": [8.39, 2.19, 7.56], "O69": [6.8, 9.72, 2.86], "O70": [13.07, 4.52, 1.07], "O71": [0.23, 4.4, 3.89], "O72": [11.83, 1.89, 10.08], "O73": [8.24, 5.79, 1.5], "O74": [1.84, 6.93, 2.35], "O75": [3.02, 9.75, 5.78], "O76": [8.13, 3.84, 3.91], "O77": [6.41, 4.45, 6.71], "O78": [0.5, 7.93, 5.73], "O79": [9.13, 12.55, 13.31], "O80": [10.65, 5.97, 11.35], "O81": [5.48, 1.04, 6.89], "O82": [2.71, 12.81, 4.05], "O83": [8.81, 5.2, 8.53], "O84": [2.3, 4.0, 10.77], "O85": [2.51, 0.82, 7.02], "O86": [8.7, 11.43, 6.93], "O87": [14.32, 10.68, 9.2], "O88": [2.78, 0.53, 0.88], "O89": [5.91, -0.67, -0.08], "O90": [3.26, 9.91, 12.16], "O91": [4.42, 5.54, 1.43], "O92": [7.6, 7.14, 4.23], "O93": [11.98, 11.51, 0.26], "O94": [8.81, 11.83, 10.04], "O95": [3.9, 6.57, 10.96], "O96": [9.77, 10.76, 4.12], "O97": [10.5, 4.04, 1.73], "O98": [6.26, 8.54, 0.02], "O99": [10.36, 7.74, 2.76], "O100": [-0.27, 10.92, 7.1], "O101": [2.06, 2.7, 2.97], "O102": [7.93, 2.92, 1.07], "O103": [11.58, 1.76, 6.96], "O104": [9.11, 8.35, 7.13], "Ir105": [0.24, 3.16, 2.43]}}, {"charge": "+1", "unpaired_electrons": 1, "carriers": "on or beside the defect", "lowest_of_the_charges_tried_at_fermi_levels": "above 1.74 eV and below 2.21 eV", "correction_included_in_hse06_ev": -0.06, "bonds_of_the_added_Ir": "O at 1.90, O at 2.02, O at 2.03, O at 2.04, O at 2.04, O at 2.21 Å", "atoms_with_most_spin": [{"atom": "Ir105", "spin": 0.63}, {"atom": "O70", "spin": 0.18, "from_the_added_atom_angstrom": 1.9, "bonds": "Ir at 1.90, La at 2.41, La at 2.75, La at 2.91 Å"}], "other_minima": [{"uncorrected_energy_over_this_in_hse06_ev": 0.1, "unpaired_electrons": 3}, {"uncorrected_energy_over_this_in_hse06_ev": 0.21, "unpaired_electrons": 1}, {"uncorrected_energy_over_this_in_hse06_ev": 0.33, "unpaired_electrons": 3}, {"uncorrected_energy_over_this_in_hse06_ev": 2.45, "unpaired_electrons": 3, "carriers": "some trapped elsewhere in the film"}], "unpaired_electrons_tried_in_either_method": [1, 3, 5], "starts": {"HSE06": 7, "r²SCAN": 26}, "largest_force_ev_per_angstrom": 0.017, "relaxed_positions_of_atoms_that_moved_over_0.15_angstrom": {"La1": [9.49, 1.78, 2.45], "La2": [10.22, 8.53, 5.09], "La3": [4.13, 11.49, 10.55], "La5": [6.82, 1.38, 12.03], "La6": [10.29, 0.15, 5.73], "La7": [6.12, 7.15, 10.65], "La8": [8.02, 8.01, 1.91], "La9": [6.79, 2.57, 5.43], "La10": [10.02, 6.93, 9.28], "La11": [1.65, 9.04, 7.51], "La12": [0.54, 5.59, 6.39], "La13": [4.18, 5.58, 7.01], "La14": [5.07, 10.62, 1.62], "La15": [4.36, 4.31, 11.52], "La16": [10.52, 10.51, 1.81], "La17": [5.39, 8.27, 4.62], "La18": [2.89, 5.02, 3.2], "La20": [10.36, 0.43, 11.39], "La21": [1.47, 2.11, 11.78], "La22": [0.99, 9.8, 11.16], "La23": [9.86, 5.36, 3.5], "La24": [1.88, 8.7, 3.91], "La25": [10.43, 3.15, 8.55], "La26": [7.2, 0.27, 8.4], "La28": [7.66, 10.24, 11.36], "La29": [0.87, 0.11, 8.62], "La30": [7.01, 9.28, 7.7], "La31": [4.13, 1.54, 2.53], "La32": [3.89, 2.16, 8.3], "La34": [1.23, 12.41, 2.18], "La35": [6.42, 4.39, 2.21], "La36": [7.93, 5.99, 6.27], "La37": [7.49, 11.36, 4.37], "La38": [4.07, 11.81, 5.59], "La39": [9.01, 4.38, 12.15], "La40": [11.93, 6.63, 0.94], "La41": [1.48, 6.05, 10.01], "O42": [9.26, 9.28, 0.41], "O45": [8.76, 2.54, 10.69], "O46": [5.97, 7.35, 6.97], "O47": [6.03, 10.22, 5.79], "O48": [0.62, 10.25, 2.92], "O49": [10.29, 6.12, 5.65], "O50": [5.14, 3.27, 3.77], "O51": [3.98, 8.93, 2.76], "O52": [-0.43, 1.4, 3.79], "O53": [2.51, 3.9, 6.49], "O54": [11.78, 1.77, 13.33], "O56": [3.76, 6.49, 4.82], "O57": [8.44, 1.03, 4.45], "O59": [2.22, 6.75, 7.9], "O60": [2.72, 0.97, 9.99], "O61": [5.85, 1.67, 9.84], "O62": [7.97, 8.38, 9.84], "O63": [5.2, 2.7, 0.67], "O64": [6.77, 5.02, 11.18], "O65": [6.03, 10.71, 9.32], "O66": [5.49, 12.25, 3.43], "O67": [11.74, 5.27, 8.41], "O68": [8.35, 2.18, 7.62], "O69": [6.78, 9.73, 2.88], "O70": [13.02, 4.49, 1.2], "O71": [0.32, 4.3, 4.12], "O72": [11.78, 1.89, 10.06], "O73": [8.26, 5.77, 1.59], "O74": [1.82, 6.92, 2.33], "O75": [3.07, 9.66, 5.75], "O76": [8.01, 4.27, 4.31], "O77": [6.3, 4.35, 6.81], "O78": [0.45, 7.91, 5.73], "O79": [9.1, 12.45, 13.23], "O80": [10.62, 5.93, 11.34], "O81": [5.47, 1.0, 6.85], "O82": [2.72, 12.76, 4.02], "O83": [8.77, 5.16, 8.5], "O84": [2.18, 4.08, 10.91], "O85": [2.51, 0.74, 6.99], "O86": [8.73, 11.42, 6.87], "O87": [14.34, 10.7, 9.17], "O88": [2.76, 0.57, 0.83], "O89": [5.91, -0.67, -0.08], "O90": [3.27, 9.93, 12.14], "O91": [4.43, 5.54, 1.44], "O92": [7.77, 7.43, 4.38], "O93": [11.97, 11.45, 0.23], "O94": [8.83, 11.76, 10.0], "O95": [3.89, 6.59, 10.97], "O96": [9.76, 10.72, 4.07], "O97": [10.45, 3.92, 1.76], "O98": [6.25, 8.54, 0.11], "O99": [10.43, 7.68, 2.75], "O100": [-0.23, 10.92, 7.07], "O101": [2.16, 2.71, 3.06], "O102": [7.89, 2.87, 1.21], "O103": [11.56, 1.76, 6.96], "O104": [9.17, 8.34, 7.24], "Ir105": [0.24, 3.08, 2.52]}}, {"charge": "0", "unpaired_electrons": 0, "carriers": "on or beside the defect", "lowest_of_the_charges_tried_at_fermi_levels": "above 2.21 eV and below 2.83 eV", "bonds_of_the_added_Ir": "O at 2.01, O at 2.05, O at 2.05, O at 2.11, O at 2.12, O at 2.27 Å", "other_minima": [{"uncorrected_energy_over_this_in_hse06_ev": 0.18, "unpaired_electrons": 0}], "unpaired_electrons_tried_in_either_method": [0, 2, 4], "starts": {"HSE06": 4, "r²SCAN": 22}, "largest_force_ev_per_angstrom": 0.021, "relaxed_positions_of_atoms_that_moved_over_0.15_angstrom": {"La1": [9.53, 1.77, 2.44], "La2": [10.23, 8.51, 5.1], "La3": [4.11, 11.51, 10.57], "La5": [6.82, 1.37, 12.05], "La6": [10.32, 0.15, 5.72], "La7": [6.12, 7.13, 10.65], "La8": [8.01, 7.98, 1.94], "La9": [6.82, 2.54, 5.44], "La10": [10.03, 6.92, 9.27], "La11": [1.65, 9.04, 7.52], "La12": [0.56, 5.59, 6.37], "La13": [4.19, 5.56, 7.0], "La14": [5.08, 10.61, 1.64], "La15": [4.37, 4.29, 11.53], "La16": [10.51, 10.48, 1.82], "La17": [5.37, 8.26, 4.64], "La20": [10.38, 0.41, 11.43], "La21": [1.42, 2.18, 11.88], "La22": [0.99, 9.77, 11.17], "La23": [9.92, 5.31, 3.5], "La24": [1.88, 8.69, 3.92], "La25": [10.43, 3.15, 8.57], "La26": [7.19, 0.26, 8.42], "La28": [7.65, 10.23, 11.37], "La29": [0.87, 0.13, 8.66], "La30": [7.01, 9.27, 7.71], "La31": [4.12, 1.52, 2.55], "La32": [3.85, 2.17, 8.32], "La34": [1.21, 12.41, 2.2], "La35": [6.41, 4.37, 2.24], "La36": [7.93, 5.97, 6.27], "La37": [7.49, 11.35, 4.39], "La38": [4.07, 11.8, 5.61], "La39": [9.0, 4.37, 12.17], "La40": [11.97, 6.52, 0.93], "La41": [1.5, 6.03, 9.99], "O42": [9.23, 9.26, 0.43], "O43": [1.2, 7.47, 11.93], "O45": [8.74, 2.52, 10.72], "O46": [5.96, 7.34, 6.99], "O47": [6.02, 10.21, 5.8], "O48": [0.6, 10.25, 2.97], "O49": [10.29, 6.11, 5.66], "O50": [5.18, 3.21, 3.79], "O51": [3.98, 8.92, 2.77], "O52": [-0.46, 1.31, 3.88], "O54": [11.7, 1.69, 13.31], "O56": [3.73, 6.46, 4.83], "O57": [8.45, 1.01, 4.46], "O58": [4.67, 4.3, 9.07], "O59": [2.23, 6.76, 7.89], "O60": [2.71, 0.98, 10.01], "O61": [5.84, 1.67, 9.87], "O62": [7.97, 8.38, 9.85], "O63": [5.2, 2.69, 0.69], "O64": [6.76, 5.01, 11.2], "O65": [6.02, 10.71, 9.33], "O66": [5.48, 12.23, 3.44], "O67": [11.74, 5.26, 8.4], "O68": [8.34, 2.17, 7.64], "O69": [6.78, 9.72, 2.89], "O70": [13.07, 4.49, 1.17], "O71": [0.43, 4.4, 4.17], "O72": [11.77, 1.9, 10.09], "O73": [8.25, 5.74, 1.62], "O74": [1.83, 6.95, 2.31], "O75": [3.08, 9.64, 5.76], "O76": [8.05, 4.26, 4.34], "O77": [6.31, 4.34, 6.81], "O78": [0.45, 7.91, 5.73], "O79": [9.09, 12.42, 13.24], "O80": [10.61, 5.9, 11.32], "O81": [5.47, 0.99, 6.86], "O82": [2.72, 12.73, 4.04], "O83": [8.77, 5.15, 8.51], "O84": [2.2, 4.06, 10.86], "O85": [2.5, 0.72, 7.01], "O86": [8.71, 11.42, 6.89], "O87": [14.34, 10.69, 9.18], "O88": [2.73, 0.58, 0.85], "O89": [5.9, -0.68, -0.07], "O90": [3.26, 9.92, 12.15], "O91": [4.42, 5.53, 1.43], "O92": [7.7, 7.42, 4.39], "O93": [11.96, 11.38, 0.25], "O94": [8.82, 11.74, 10.01], "O95": [3.9, 6.58, 10.97], "O96": [9.75, 10.68, 4.08], "O97": [10.46, 3.91, 1.72], "O98": [6.23, 8.51, 0.12], "O99": [10.41, 7.64, 2.79], "O100": [-0.22, 10.92, 7.08], "O101": [2.16, 2.66, 3.09], "O102": [7.88, 2.86, 1.24], "O103": [11.55, 1.76, 6.99], "O104": [9.17, 8.34, 7.24], "Ir105": [0.22, 3.03, 2.56]}}, {"charge": "−1", "unpaired_electrons": 1, "carriers": "on or beside the defect", "lowest_of_the_charges_tried_at_fermi_levels": "above 2.83 eV and below 3.32 eV", "correction_included_in_hse06_ev": 0.16, "bonds_of_the_added_Ir": "O at 1.98, O at 2.00, O at 2.10, O at 2.15 Å", "atoms_with_most_spin": [{"atom": "Ir105", "spin": 0.76}, {"atom": "O101", "spin": 0.13, "from_the_added_atom_angstrom": 2.0, "bonds": "Ir at 2.00, La at 2.45, La at 2.45, La at 2.54 Å"}, {"atom": "O97", "spin": 0.11, "from_the_added_atom_angstrom": 2.0, "bonds": "Ir at 1.98, La at 2.29, La at 2.37, La at 2.97 Å"}], "other_minima": [{"uncorrected_energy_over_this_in_hse06_ev": 0.2, "unpaired_electrons": 1}, {"uncorrected_energy_over_this_in_hse06_ev": 1.58, "unpaired_electrons": 1, "carriers": "some trapped elsewhere in the film"}], "unpaired_electrons_tried_in_either_method": [1, 3], "starts": {"HSE06": 3, "r²SCAN": 26}, "largest_force_ev_per_angstrom": 0.012, "relaxed_positions_of_atoms_that_moved_over_0.15_angstrom": {"La1": [9.64, 1.62, 2.53], "La2": [10.27, 8.45, 5.2], "La3": [4.18, 11.55, 10.51], "La5": [7.01, 1.39, 12.02], "La6": [10.25, -0.07, 5.7], "La7": [6.25, 7.23, 10.69], "La8": [8.0, 8.02, 2.08], "La9": [6.78, 2.57, 5.44], "La11": [1.59, 9.05, 7.54], "La12": [0.63, 5.57, 6.39], "La14": [5.12, 10.62, 1.5], "La15": [4.39, 4.34, 11.56], "La16": [10.47, 10.57, 2.04], "La18": [3.01, 5.02, 3.17], "La19": [1.29, 2.13, 5.5], "La20": [10.42, 0.47, 11.44], "La21": [1.52, 2.08, 11.91], "La22": [1.04, 9.86, 11.21], "La23": [9.98, 5.2, 3.42], "La25": [10.38, 3.11, 8.53], "La26": [7.15, 0.26, 8.41], "La27": [10.18, 10.34, 8.62], "La28": [7.89, 10.3, 11.69], "La29": [0.86, 0.11, 8.66], "La30": [6.97, 9.34, 7.69], "La31": [4.11, 1.57, 2.4], "La32": [3.86, 2.15, 8.27], "La33": [3.48, 7.67, 0.63], "La34": [1.21, 12.3, 2.19], "La35": [6.54, 4.35, 2.18], "La36": [7.85, 5.99, 6.18], "La37": [7.4, 11.32, 4.28], "La38": [4.02, 11.87, 5.52], "La39": [9.19, 4.55, 12.12], "La40": [11.61, 7.2, 0.85], "La41": [1.24, 5.99, 10.09], "O42": [9.62, 9.05, 0.49], "O45": [8.88, 2.68, 10.58], "O46": [5.86, 7.35, 7.1], "O47": [5.94, 10.25, 5.75], "O48": [0.68, 9.94, 2.67], "O49": [10.31, 6.06, 5.58], "O50": [5.05, 3.29, 3.71], "O51": [4.12, 8.86, 2.76], "O52": [-0.9, -0.09, 3.63], "O53": [2.57, 3.7, 6.85], "O54": [11.75, 1.78, 13.45], "O56": [3.54, 6.47, 5.01], "O57": [8.31, 0.93, 4.44], "O59": [2.14, 6.72, 8.0], "O60": [2.72, 1.0, 10.0], "O61": [5.93, 1.68, 9.88], "O62": [8.07, 8.6, 9.87], "O63": [5.45, 2.69, 0.69], "O64": [6.87, 5.09, 11.14], "O65": [5.89, 10.85, 9.11], "O66": [5.31, 12.15, 3.37], "O68": [8.27, 2.2, 7.57], "O69": [7.31, 10.27, 2.25], "O70": [10.96, 5.12, 1.33], "O71": [1.07, 4.28, 4.32], "O72": [11.8, 1.91, 10.05], "O73": [8.23, 5.82, 1.56], "O74": [1.82, 6.84, 2.22], "O75": [3.01, 9.69, 5.67], "O76": [7.9, 4.35, 4.29], "O78": [0.52, 7.86, 5.74], "O79": [9.03, 12.34, 13.09], "O81": [5.43, 1.01, 6.78], "O82": [2.66, 13.11, 4.0], "O83": [8.72, 5.18, 8.37], "O84": [2.13, 4.15, 11.16], "O85": [2.47, 0.67, 7.0], "O86": [8.66, 11.3, 7.01], "O87": [14.31, 10.73, 9.18], "O88": [2.83, 0.42, 0.78], "O89": [5.97, -0.62, -0.16], "O90": [3.34, 9.91, 12.1], "O91": [4.6, 5.59, 1.4], "O92": [7.36, 7.58, 4.37], "O93": [11.98, 11.5, 0.25], "O94": [8.79, 11.83, 10.1], "O95": [4.07, 6.6, 10.99], "O96": [9.61, 10.48, 4.26], "O97": [10.96, 3.07, 3.74], "O98": [6.35, 8.61, 0.13], "O99": [10.31, 7.7, 2.96], "O100": [-0.27, 10.78, 7.11], "O101": [2.32, 3.12, 1.79], "O102": [8.27, 2.96, 1.18], "O103": [11.53, 1.65, 6.95], "O104": [9.03, 8.21, 7.2], "Ir105": [0.56, 3.03, 2.71]}}, {"charge": "−2", "unpaired_electrons": 2, "carriers": "on or beside the defect", "lowest_of_the_charges_tried_at_fermi_levels": "above 3.32 eV", "correction_included_in_hse06_ev": 0.31, "bonds_of_the_added_Ir": "O at 1.89, O at 1.89, La at 3.10, La at 3.37, La at 3.49 Å", "atoms_with_most_spin": [{"atom": "Ir105", "spin": 1.43}, {"atom": "O52", "spin": 0.3, "from_the_added_atom_angstrom": 1.9, "bonds": "Ir at 1.89, La at 2.54, La at 2.64, La at 2.83 Å"}, {"atom": "O54", "spin": 0.27, "from_the_added_atom_angstrom": 1.9, "bonds": "Ir at 1.89, La at 2.52, La at 2.56, La at 2.62 Å"}], "other_minima": [{"uncorrected_energy_over_this_in_hse06_ev": 0.31, "unpaired_electrons": 2}, {"uncorrected_energy_over_this_in_hse06_ev": 1.01, "unpaired_electrons": 2, "carriers": "some trapped elsewhere in the film"}], "unpaired_electrons_tried_in_either_method": [0, 2, 4], "starts": {"HSE06": 3, "r²SCAN": 21}, "largest_force_ev_per_angstrom": 0.033, "relaxed_positions_of_atoms_that_moved_over_0.15_angstrom": {"La1": [8.29, 1.1, 2.55], "La6": [10.25, 0.46, 5.47], "La16": [10.48, 10.64, 1.95], "La21": [1.33, 2.14, 11.51], "La23": [10.27, 4.49, 3.73], "La31": [4.28, 1.59, 2.08], "La34": [1.78, 11.76, 1.76], "O42": [9.65, 9.1, 0.46], "O48": [0.7, 9.88, 2.56], "O49": [10.28, 6.1, 5.55], "O50": [6.31, 2.27, 3.13], "O52": [0.1, 0.7, 3.75], "O53": [2.58, 3.75, 6.77], "O54": [11.18, 2.35, 12.7], "O57": [7.79, 0.35, 4.7], "O62": [8.03, 8.3, 10.08], "O68": [8.37, 2.21, 7.42], "O69": [7.88, 10.54, 2.42], "O70": [10.75, 5.25, 1.63], "O71": [0.57, 4.29, 4.58], "O72": [11.78, 1.86, 9.77], "O73": [7.91, 6.11, 1.02], "O83": [8.67, 5.26, 8.28], "O88": [2.73, 0.8, 0.4], "O93": [11.97, 11.55, 0.15], "O96": [10.19, 10.78, 4.3], "O97": [9.41, 2.4, 4.27], "O99": [10.4, 8.14, 2.97], "O101": [2.99, 2.82, 3.48], "O103": [11.66, 1.81, 6.81], "Ir105": [-0.45, 1.56, 2.16]}}], "notes_on_the_results": {"caution": ["This cell began to crystallise in the search, at one charge or more, by the strength of its Bragg reflections. So its levels and bonds needn't be an amorphous film's, and its searched states are given no formation energy."]}}